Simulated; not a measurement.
{"formula": "YInGe2", "space_group": "P4/mmm", "property": "relaxed structure and formation energy", "method": {"name": "r²SCAN", "program": "dft", "known_error": "On alloys and other crystals with few anions or none in our tests, it missed measured formation enthalpies by 0.05 eV per atom and volumes by 1.5% on average. Its competing phases and elements may have used any of our builds. Put on one zero, their energies agreed within 0.13 meV per atom in nine of ten, but about one magnetic run in fifty ended in another state."}, "notes": ["A learned potential took the relaxation's first steps, and DFT finished it. No distortion of lower symmetry was looked for, except any that an order of spins or orbitals brings, so the crystal may be unstable against one.", "The hull is built from a list of measured and predicted phases of these elements, in the same method. Most of those were relaxed by a learned potential and then loosely by DFT, which in a few left the potential's cell as it was.", "In our tests the cohesive energies of 22 transition metals missed by 0.4 eV per atom on average, and a compound carries its elements' errors in proportion.", "The states at the Fermi level are averaged over about 0.1 eV.", "The formation energy is relative to hcp Y (ferromagnetic in r²SCAN, unlike the real metal; the moments lower that metal by about 40 meV per Y atom), tetragonal In and diamond Ge.", "Our list of phases has no other structure of this formula, so none was compared."], "structure": {"cell": {"a": 4.572, "c": 4.096}, "sites": [["Y", "1a", 0, 0, 0], ["In", "1c", 0.5, 0.5, 0], ["Ge", "2e", 0, 0.5, 0.5]], "relaxed_in": "r²SCAN", "before_relaxation": {"source": "a calculated one from the Alexandria database", "space_group": "P4/mmm", "cell": {"a": 4.617, "c": 4.104}, "sites": [["Y", "1a", 0, 0, 0], ["In", "1c", 0.5, 0.5, 0], ["Ge", "2e", 0, 0.5, 0.5]]}}, "values": {"formation_energy_eV_per_atom": -0.42, "energy_above_hull_meV_per_atom": 101, "cohesive_energy_eV_per_atom": 3.99, "band_gap_eV": 0.0, "states_at_fermi_level_per_eV_per_atom": 0.45, "unenhanced_sommerfeld_coefficient_mJ_per_K2_per_mol_of_atoms": 1.05, "density_g_per_cm3": 6.77, "volume_Å3_per_atom": 21.4, "magnetic_order": "none", "dimensions_of_bonding": 3, "is_polar": false, "nearest_neighbours_Å": {"In–Ge": 3.07, "Y–Ge": 3.07}, "neighbours": {"Y": "8 Ge at 3.07 Å and 4 In at 3.23 Å [cuboctahedron]", "In": "8 Ge at 3.07 Å and 4 Y at 3.23 Å", "Ge": "4 Y at 3.07 Å and 4 In at 3.07 Å"}, "shortest_distances_of_other_pairs_Å": {"Ge–Ge": 3.23}, "lowest_mixture_of_other_formulas": [{"formula": "Y3Ge5", "space_group": "Fdd2", "share_of_atoms": 0.444, "formation_energy_eV_per_atom": -0.774, "structure_is_from": "the Materials Project"}, {"formula": "YIn3", "space_group": "Pm-3m", "share_of_atoms": 0.333, "formation_energy_eV_per_atom": -0.528, "structure_is_from": "the Materials Project"}, {"formula": "Ge", "share_of_atoms": 0.222}], "energy_above_that_mixture_meV_per_atom": 101}, "notes_on_the_results": {"notes": ["No moments survive from a start with parallel spins."]}, "run_times": {"relaxation_and_ground_state": ["The learned potential PET-MAD, first guess at the structure, which DFT may not use (4 atoms): 14 s on 4 vCPUs (Intel Xeon).", "r²SCAN single point, 3 runs (4 atoms): from 6 s (96 k-points, spin-polarised) to 8 s (360 k-points, spin-polarised, light settings) on 4 vCPUs (Intel Xeon), summing to 20 s.", "r²SCAN relaxation (4 atoms, 432 k-points, 4 steps): 10 s on 4 vCPUs (Intel Xeon).", "r²SCAN relaxation (4 atoms, 2,420 k-points, 5 steps): 10 s on 16 vCPUs (AMD EPYC).", "r²SCAN single point with band energies (4 atoms, 500 k-points, bands at 229 k-points): 22 s on 4 vCPUs (Intel Xeon).", "Together these used 7.1 vCPU-minutes."]}}